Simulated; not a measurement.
{"formula": "La2CuGe", "space_group": "P2_1/m", "property": "electric field gradients and quadrupole couplings", "method": {"name": "r²SCAN", "program": "dft", "known_error": "In our tests on 74 crystals, none a known magnet or with a U, 83 quadrupole couplings lay typically 10% from the measured ones, but small ones can be far off, and in four salts with nearly degenerate d orbitals Fe's Mössbauer splittings were mostly 1.6 to 3 times too large."}, "notes": ["The gradients are for atoms at rest. Vzz is the tensor's principal value of largest size. A coupling is the size of eQVzz/h, for the isotope's tabulated quadrupole moment Q (Stone, IAEA, INDC(NDS)-0833, 2021). A site's number counts its element's sites in the structure's order.", "The gradients are those of the magnetic state, whose order, uneven filling of the orbitals or slight distortion can give a site a gradient or an asymmetry that the structure's symmetry forbids. Where it makes a site's atoms differ, the largest is given. An NQR line leaves out the hyperfine field of that order, which would split it.", "The remaining notes are on the crystal's structure and ground state.", "r²SCAN can give a metal moments that are too large, or that the real one lacks, and can choose the wrong order."], "caution": "Some of these results are doubtful; see the notes after them.", "structure": {"cell": {"a": 6.211, "b": 4.286, "c": 8.463, "beta": 110.69}, "sites": [["La", "2e", 0.2124, 0.25, 0.4098], ["La", "2e", 0.2233, 0.25, 0.9454], ["Cu", "2e", 0.5944, 0.25, 0.7718], ["Ge", "2e", 0.6595, 0.25, 0.2945]], "relaxed_in": "r²SCAN", "starting_structure": "a calculated one from the Alexandria database"}, "values": {"sites": {"La1": {"Vzz_1e21_V_per_m2": -5.01, "asymmetry": 0.52, "isotope": "139La", "quadrupole_coupling_size_MHz": 24.9, "highest_NQR_line_MHz": 5.19}, "La2": {"Vzz_1e21_V_per_m2": 6.88, "asymmetry": 0.2, "isotope": "139La", "quadrupole_coupling_size_MHz": 34.3, "highest_NQR_line_MHz": 7.32}, "Cu": {"Vzz_1e21_V_per_m2": 7.67, "asymmetry": 0.08, "Vzz_axis": "along c", "isotope": "63Cu", "quadrupole_coupling_size_MHz": 40.8, "highest_NQR_line_MHz": 20.4}, "Ge": {"Vzz_1e21_V_per_m2": 2.23, "asymmetry": 0.36, "isotope": "73Ge", "quadrupole_coupling_size_MHz": 10.6, "highest_NQR_line_MHz": 1.74}}}, "ground_state": {"method": "r²SCAN", "program": "dft", "energy_above_hull_meV_per_atom": 71, "magnetic_order": "antiferromagnetic", "kind_of_order_is_decided_in_this_method": false}, "notes_on_the_results": {"notes": ["By Löwdin's projections, Cu's d orbitals hold 9.69 electrons, and dxy + dx²−y² − (dxz + dyz)/2 − dz² is 0.00, with z along the axis of Vzz. These counts move charge from anions to cations, so they compare only between sites with like neighbours, and to about 0.03 electron. A positive imbalance makes Vzz more positive, but uneven p orbitals, which aren't counted, often outweigh it.", "At La1, La2 and Ge, a coarser mesh of k-points may change the gradient by up to a quarter, or by 0.04 × 10²¹ V/m² where it is small.", "The remaining notes are on the crystal's structure and ground state.", "The magnetic order is undecided, since the lowest states are too close to rank with confidence."]}, "run_times": {"this_property": ["r²SCAN single point with electric field gradients, 2 runs (16 atoms, spin-polarised): 78 s (224 k-points) and 1.9 min (432 k-points) on 16 vCPUs (AMD EPYC).", "r²SCAN single point (16 atoms, 216 k-points, spin-polarised): 1.8 min on 16 vCPUs (AMD EPYC).", "Together these used 81 vCPU-minutes."]}}